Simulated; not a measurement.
{"title": "the first reaction of ClF near the Si–Si dimer bond of (*Si)₂(*SiF)SiF, on Si(100)-(2×1), with one F on each dimer atom", "sort": "an etchant's first reaction at a bond", "process": "chemical etching, by neutral molecules or atoms in a vacuum, with no ions, light or solvent", "equation": "the surface + ClF(g) → Cl (on the site's own Si49) + F (on a further Si51 and a further Si56), with the surface's Si51–Si56 parted", "notation": "A star marks an atom that is bound to the rest of the solid, a dot a dangling bond, and (g) one molecule or atom in the gas.", "surface": "Si(100)-(2×1), with one F on each dimer atom.", "molecules": ["ClF, chlorine monofluoride"], "method": {"slab": "The slab was cut from the bulk crystal, with 7 atomic layers and an H-capped back. The lowest 2 layers and their H are held. For this record DFT relaxed all but the 32 held atoms of the slab's 80 (Si₅₆H₁₆F₈), in a periodic cell of 10.87 by 10.87 Å at 90° (1.18 nm²) that is 25 Å high. The cell's sides and the held atoms' places were set beforehand, with our DFT code, another plane-wave PAW code.", "dft": "Plane-wave PAW DFT in VASP 6.6.1, with a cutoff of 500 eV, a 2×2 mesh of k-points shifted from Γ by 0.5 and 0.5 of a step, Gaussian smearing of 0.01 eV and a dipole correction. Each gas is one molecule in a box, at the same cutoff. The PAW datasets are VASP's Cl_h, F_GW_new, H_GW and Si, whose projectors are applied in real space on slabs. Structures were converged on r²SCAN+rVV10's own forces, to 0.03 eV/Å unless a doubt says otherwise, by our optimiser, in which a learned potential only chooses the next point. Each energy is then a single point from a fresh start, with its total moment held at a whole number. Where a closed shell on a slab had orbitals that polarise easily, or a narrow gap, a start with opposed moments was tried too, and a triplet if that won, if the gap was narrow or, in r²SCAN+rVV10, if one atom had filled and empty levels close together. A molecule with a small gap was tried at other total moments. Other methods began from r²SCAN+rVV10's moments, and on a slab kept an open shell's total. The lowest state is given, and that search can miss a lower one. The values in HSE06-D3(BJ), rev-vdW-DF2 and RPBE are such single points on r²SCAN+rVV10's structures, and not those methods' own minima or saddles. RPBE has no dispersion term, so can put a state that dispersion binds, as it does a large adsorbed molecule, far too high. Short launches in RPBE start each run, seed its spins, and print the charges of r²SCAN+rVV10's orbitals, which they then hold still. Their energies and forces, of which VASP can warn, aren't used. HSE06's exact exchange is on VASP's coarser grid (PRECFOCK = Fast), which by an estimate puts about 1% of such cases off by 0.02 to 0.05 eV, or over 10% of a small value.", "search": "Paths were searched with the potential PET-MAD (PET-MAD-S 1.6, learned from r²SCAN without spin), with D3(BJ) added. From 3 choices of reacting atoms it relaxed 80 poses with the bonds half made, tried to climb from 16 of them to saddles, and drove the bonds from 10 other starts, and found 10 paths, repeats included. The choices were of these sorts: end on; side on. 2 of the lowest paths were then tried in DFT. The record gives one that runs downhill from the gas if there is one, and otherwise the lowest, preferring those without side reactions. Each saddle has a negative curvature in DFT, and was followed down on both sides. A lower path, or another reaction altogether, may exist. Any barrier between the gas and the path's start wasn't searched for in DFT. Beside those counts, a second search from 40 new starts, with another learned potential, offered DFT no further path. Paths that begin after some other reaction were refused. DFT also relaxed an adsorbed form that an earlier search had met on this surface, for this step or another. That gave the adsorbed complex.", "zero_point_terms": "They are harmonic, from the vibrations of 10 atoms at and around the reacting bonds, with all the others held. DFT's are from central differences of 0.03 Å, which soften the turning of an X–H, so that a free H₂'s or HF's reads up to about 200i cm⁻¹. "}, "known_errors": ["Where 17 saddles from the same search were set against experiments, mostly for small molecules on silicon and metals, r²SCAN+rVV10's energy from the gas was off by 0.38 eV on average (70% of their mean size), and too low in 16. Against seven measured activation energies of eliminations from silanes, halodisilanes and germanes in the gas, r²SCAN+rVV10 with zero-point terms was off by 0.18 eV on average (8%), and missed our mark on the changes between like reactions (0.28 eV off, or about 100% of their mean size). On those molecules ωB97M-V (7%) and CCSD(T) (5%) met our marks. The highest step of one atom's removal didn't predict the measured activation energies of eight whole etches of Si and SiO₂, and missed our mark. Three of those, all by halogens or their atoms, had a stage for which no path to a stable product was found, and the other five were off by 0.8 eV on average (about 80%). These checks, and any counts of repeated searches, are from calculations in our DFT code, another code. The quickest 26 of 28 steps that were searched afresh in both codes had the same sort of outcome, though in one a search found only a part of the path. Their r²SCAN+rVV10 barriers and other energies differed by a mean 0.018 eV (under 2%), and by at most 0.05 eV but for two reaction energies (0.13 and 0.28 eV), whose searches probably found different products. The other 2 weren't compared.", "In a random 44 steps with a whole barrier, a harder search from another seed moved that by a mean 0.04 eV (3%), and lowered no highest saddle by over 0.05 eV, but in two it found only a barrier 0.3 or 0.5 eV (5 or 48%) higher. Of eight with a partial or stray path, it lowered one by 1.05 eV (75% of those barriers' mean). Of 11 with no barrier, it gave a saddle in one. ", "Energies are electronic ones, extrapolated to no smearing, with no zero-point, thermal or entropy terms and no spin–orbit coupling. They hold for this slab and coverage, and the slab's size wasn't varied for this case.", "Only this bond was searched, so the etchant may react more easily at another. "], "doubts": ["Some of these results are doubtful; see the notes after them."], "reacting_bonds": {"mechanism_searched": "A search for the cleavage of just this bond found no path from the whole etchant and surface. So this one asked only for one Cl–F bond's parting beside it, and the equation tells what followed. A further try then did find a path for that cleavage, which has a record of its own.", "how_the_search_began": "side on", "bonds_to_break": ["F81–Cl82"], "pairs_that_the_search_drew_together": ["Si49–F81", "Si52–Cl82"], "bonds_free_to_break_or_stay": ["Si49–Si52"]}, "outcome": "One saddle was found on the path.", "values": [{"quantity": "barrier", "definition": "The energy of the saddle less that of the adsorbed complex. The path itself starts 0.07 eV above the latter, and no barrier between those two was calculated.", "eV": {"r²SCAN+rVV10": 0.35, "HSE06-D3(BJ)": 0.68, "rev-vdW-DF2": 0.21, "RPBE": 0.31}, "agreement": "The slab's 3 methods with dispersion span 0.47 eV, or 134% of r²SCAN+rVV10's value.", "zero_point_term_to_add_eV": {"r²SCAN+rVV10": -0.03}}, {"quantity": "saddle's energy from the gas", "definition": "The energy of the saddle less that of the reactants apart. It's negative where the saddle lies below the gas's level.", "eV": {"r²SCAN+rVV10": 0.03, "HSE06-D3(BJ)": 0.45, "rev-vdW-DF2": -0.05, "RPBE": 0.49}, "agreement": "The slab's 3 methods with dispersion disagree on the sign, and span 0.50 eV.", "zero_point_term_to_add_eV": {"r²SCAN+rVV10": 0.0}}, {"quantity": "reverse barrier", "definition": "The energy of the saddle less that of the path's end.", "eV": {"r²SCAN+rVV10": 3.98, "HSE06-D3(BJ)": 4.06, "rev-vdW-DF2": 3.57, "RPBE": 3.31}, "agreement": "The slab's 3 methods with dispersion span 0.49 eV, or 12% of r²SCAN+rVV10's value.", "zero_point_term_to_add_eV": {"r²SCAN+rVV10": -0.04}}, {"quantity": "largest rise", "definition": "Each method's own largest rise from one state to a later one, between the reactants and the products, among the states that it calculated. In r²SCAN+rVV10 it's from the adsorbed complex to the saddle.", "eV": {"r²SCAN+rVV10": 0.35, "HSE06-D3(BJ)": 0.68, "rev-vdW-DF2": 0.21, "RPBE": 0.49}, "agreement": "The slab's 3 methods with dispersion span 0.47 eV, or 134% of r²SCAN+rVV10's value.", "zero_point_term_to_add_eV": {"r²SCAN+rVV10": -0.03}}, {"quantity": "adsorption energy", "definition": "The energy of the adsorbed complex less that of the reactants apart. It's negative where the gas binds, before it reacts. Only places near the reacting sites were searched.", "eV": {"r²SCAN+rVV10": -0.32, "HSE06-D3(BJ)": -0.23, "rev-vdW-DF2": -0.26, "RPBE": 0.18}, "agreement": "The slab's 3 methods with dispersion agree on the sign, and span 0.09 eV, or 28% of r²SCAN+rVV10's value. RPBE, without dispersion, has the opposite sign to r²SCAN+rVV10.", "zero_point_term_to_add_eV": {"r²SCAN+rVV10": 0.02}}, {"quantity": "reaction energy", "definition": "The energy of the path's end less that of the reactants apart. It's negative where the step releases energy. The product is the minimum in which this path ends, and may not be the lowest.", "eV": {"r²SCAN+rVV10": -3.94, "HSE06-D3(BJ)": -3.61, "rev-vdW-DF2": -3.63, "RPBE": -2.81}, "agreement": "The slab's 3 methods with dispersion agree on the sign, and span 0.33 eV, or 8% of r²SCAN+rVV10's value. RPBE, without dispersion, has the same sign as r²SCAN+rVV10.", "zero_point_term_to_add_eV": {"r²SCAN+rVV10": 0.03}}], "rate_constants": {"about": "log₁₀ of rates in s⁻¹ over one saddle at one site, by harmonic transition-state theory. Each takes its method's energies, and r²SCAN+rVV10's quantum vibrations of the atoms that the zero-point terms cover, with those under 50 cm⁻¹ raised to that. The spread is that of the methods with dispersion. It isn't the whole error, since tunnelling, other paths, anharmonic motion and the other atoms' entropy are left out. None is given where a barrier is too low for the theory, or from a molecule that the method binds by under 3kT. They haven't been checked against measurements, and aren't rates of growth or etching.", "tables": [{"of": "From the gas over the saddle. It's for a free site and an ideal gas at 1 Torr, and holds while adsorbed molecules mostly desorb again. None is given where they would mostly fill the site.", "rates": [{"celsius": 25, "log10_per_second": {"r²SCAN+rVV10": 1.3, "HSE06-D3(BJ)": -5.7, "rev-vdW-DF2": 2.8, "RPBE": -6.5}, "spread_in_decades": 8.5}, {"celsius": 250, "log10_per_second": {"r²SCAN+rVV10": 1.8, "HSE06-D3(BJ)": -2.2, "rev-vdW-DF2": 2.7, "RPBE": -2.6}, "spread_in_decades": 4.9}, {"celsius": 600, "log10_per_second": {"r²SCAN+rVV10": 2.3, "HSE06-D3(BJ)": -0.1, "rev-vdW-DF2": 2.8, "RPBE": -0.4}, "spread_in_decades": 2.9}]}, {"of": "From the adsorbed complex over the saddle. The molecule can desorb instead, so this doesn't rank gases by how readily they react.", "rates": [{"celsius": 25, "log10_per_second": {"r²SCAN+rVV10": 6.5, "HSE06-D3(BJ)": 1.0, "rev-vdW-DF2": 8.9, "RPBE": null}, "spread_in_decades": 7.9}, {"celsius": 250, "log10_per_second": {"r²SCAN+rVV10": 9.0, "HSE06-D3(BJ)": 5.9, "rev-vdW-DF2": 10.4, "RPBE": null}, "spread_in_decades": 4.5}, {"celsius": 600, "log10_per_second": {"r²SCAN+rVV10": 10.3, "HSE06-D3(BJ)": null, "rev-vdW-DF2": 11.1, "RPBE": null}}]}, {"of": "Backwards from the path's end over the saddle. ", "rates": [{"celsius": 25, "log10_per_second": {"r²SCAN+rVV10": -53.5, "HSE06-D3(BJ)": -54.9, "rev-vdW-DF2": -46.7, "RPBE": -42.2}, "spread_in_decades": 8.2}, {"celsius": 250, "log10_per_second": {"r²SCAN+rVV10": -24.7, "HSE06-D3(BJ)": -25.5, "rev-vdW-DF2": -20.8, "RPBE": -18.2}, "spread_in_decades": 4.7}, {"celsius": 600, "log10_per_second": {"r²SCAN+rVV10": -9.3, "HSE06-D3(BJ)": -9.8, "rev-vdW-DF2": -7.0, "RPBE": -5.4}, "spread_in_decades": 2.8}]}]}, "notes": ["In the potential, 10 of the 10 paths that were found reached the product with no saddle."], "states": {"about": "All of these are r²SCAN+rVV10's, unless a key names another method. An atom's number is its place in the cell, and a bonded neighbour is any atom within about 1.3 times the sum of the covalent radii, which at a saddle can be a mere contact. Energies count from the surface before the step, with any arriving gas far away. An imaginary wavenumber is from DFT's curvature along a direction that the optimiser's model gave, so its size is roughly a lower limit. A slab's gap and edges are those of the whole thin slab at its k-points, surface states and underside included, so they aren't the material's own. Those points omit Γ, so they can overstate even the slab's gap, and serve only to compare states. Where a molecule has no bound empty level, its LUMO is a state of its box. The dipole is the whole cell's, and is positive where its positive end is on top. Bader's charges are left out where their basins were doubtful, and on a slab with covalent bonds between like atoms, where their signs can mislead. Hirshfeld's are on another scale, and are usually several times smaller. ", "in_order": [{"state": "the surface before the step", "is": "a minimum", "lengths_Å": {"Si49–Si52": 2.42}, "bonded_neighbours_Å": {"Si49": "F73 1.60, Si41 2.35, Si48 2.35, Si52 2.42", "Si52": "F76 1.60, Si44 2.35, Si43 2.35, Si49 2.42"}, "hirshfeld_charges_e": {"Si49": 0.19, "Si52": 0.19}, "gap_eV": {"r²SCAN+rVV10": 1.43, "HSE06-D3(BJ)": 1.88}, "band_edges_from_the_vacuum_eV": {"r²SCAN+rVV10": {"highest_filled": -6.77, "lowest_empty": -5.34}, "HSE06-D3(BJ)": {"highest_filled": -7.12, "lowest_empty": -5.24}}, "dipole_e_Å": -1.02}, {"state": "the arriving gas", "is": "a molecule of ClF", "lengths_Å": {"F81–Cl82": 1.63}, "bonded_neighbours_Å": {"F81": "Cl82 1.63", "Cl82": "F81 1.63"}, "hirshfeld_charges_e": {"F81": -0.09, "Cl82": 0.09}, "homo_lumo_gap_eV": {"r²SCAN+rVV10": 3.91, "HSE06-D3(BJ)": 5.49}}, {"state": "the adsorbed complex", "is": "a minimum off the path, the lowest that was found with the gas whole, which may lie at another site", "energy_eV": -0.32, "lengths_Å": {"F81–Cl82": 1.65, "F81–Si41": 3.15, "F81–Si46": 3.16}, "bonded_neighbours_Å": {"Si41": "Si49 2.35, Si50 2.35, Si37 2.36, Si34 2.37", "Si46": "Si51 2.35, Si54 2.35, Si35 2.36, Si34 2.37", "F81": "Cl82 1.65", "Cl82": "F81 1.65"}, "hirshfeld_charges_e": {"Si41": -0.02, "Si46": -0.02, "F81": -0.06, "Cl82": 0.14}, "gap_eV": {"r²SCAN+rVV10": 1.41, "HSE06-D3(BJ)": 1.88}, "dipole_e_Å": -0.82}, {"state": "the path's start", "is": "a minimum", "energy_eV": -0.24, "lengths_Å": {"F81–Cl82": 1.65, "Si49–F81": 3.0, "Si52–Cl82": 4.26, "Si49–Si52": 2.43}}, {"state": "the saddle", "is": "a saddle", "energy_eV": 0.03, "lengths_Å": {"F81–Cl82": 1.87, "Si49–F81": 3.19, "Si52–Cl82": 3.94, "Si49–Si52": 2.43}, "imaginary_wavenumber_per_cm": 281, "bonded_neighbours_Å": {"Si49": "F73 1.60, Si41 2.35, Si48 2.36, Si52 2.43", "Si52": "F76 1.60, Si44 2.35, Si43 2.36, Si49 2.43", "F81": "Cl82 1.87", "Cl82": "F81 1.87"}, "hirshfeld_charges_e": {"Si49": 0.19, "Si52": 0.19, "F81": -0.08, "Cl82": 0.04}, "gap_eV": {"r²SCAN+rVV10": 0.45, "HSE06-D3(BJ)": 0.84}, "dipole_e_Å": -1.04}, {"state": "the path's end", "is": "a minimum", "energy_eV": -3.94, "lengths_Å": {"F81–Cl82": 2.92, "Si49–F81": 4.16, "Si52–Cl82": 3.06, "Si49–Si52": 2.43}, "bonded_neighbours_Å": {"Si49": "F73 1.62, Cl82 2.25, Si48 2.38, Si52 2.43, Si41 2.50", "Si52": "F76 1.60, Si44 2.35, Si43 2.37, Si49 2.43", "F81": "Si51 1.79, Si56 1.80", "Cl82": "Si49 2.25"}, "hirshfeld_charges_e": {"Si49": 0.18, "Si52": 0.18, "F81": -0.06, "Cl82": -0.14}, "gap_eV": {"r²SCAN+rVV10": 1.23, "HSE06-D3(BJ)": 1.66}, "dipole_e_Å": -1.09, "other_bonds_since_the_reactants": "Si49–Cl82, Si51–F81 and Si56–F81 formed, and Si51–Si56 parted"}]}, "structures": {"about": "Positions in Å of the reacting groups and the atoms that hold them, with the vacuum along +z. The minima and saddles are r²SCAN+rVV10's. The slab is periodic in its plane, so two bonded atoms may be printed a cell apart.", "the path's start": "Si41 4.14 6.74 13.71; Si43 4.02 1.42 13.76; Si44 6.74 4.14 13.71; Si48 1.42 4.02 13.76; Si49 3.24 4.95 14.94; Si51 2.20 0.48 14.94; Si52 4.95 3.23 14.94; Si56 0.48 2.20 14.94; F73 2.87 5.43 16.42; F76 5.43 2.87 16.42; F81 2.72 2.72 16.88; Cl82 2.72 2.73 18.53", "the saddle": "Si41 4.14 6.75 13.71; Si43 4.03 1.42 13.76; Si44 6.74 4.14 13.72; Si48 1.41 4.03 13.76; Si49 3.23 4.96 14.94; Si51 2.25 0.47 14.98; Si52 4.95 3.24 14.94; Si56 0.47 2.25 14.98; F73 2.83 5.43 16.41; F76 5.41 2.84 16.42; F81 2.29 2.31 16.45; Cl82 2.76 2.80 18.19", "the path's end": "Si41 4.08 6.62 13.77; Si43 4.08 1.48 13.75; Si44 6.75 4.15 13.70; Si48 1.46 4.10 13.79; Si49 3.16 4.85 15.28; Si51 2.53 0.16 14.89; Si52 5.00 3.28 15.00; Si56 0.12 2.53 14.89; F73 2.90 6.04 16.34; F76 5.60 2.75 16.39; F81 1.18 1.19 15.45; Cl82 2.56 3.36 16.84"}, "notes_on_the_results": {"doubts": ["By the path's end, Si51–Si56 parted too. The search didn't ask for that, and the energies include it."]}, "run_times": ["search for the step's paths with the learned potential PET-MAD and D3(BJ), 2 runs (82 atoms): 588 to 4,062 s each on 16 vCPUs (AMD EPYC).", "starts for a second search with the learned potential PET-MAD and D3(BJ), 2 runs (82 atoms): 244 to 285 s each on 8 vCPUs (AMD EPYC).", "searches for saddles and their ends with a learned potential, and not DFT, 2 runs (82 atoms): 57 to 84 s each on one shared H100.", "search for the lowest product with the learned potential PET-MAD and D3(BJ) (82 atoms): 203 s on 16 vCPUs (AMD EPYC).", "search for open lines to the bond with the learned potential PET-MAD and D3(BJ) (82 atoms): 377 s on 16 vCPUs (AMD EPYC).", "first guesses at the step's saddles with the learned potential PET-MAD and D3(BJ) (82 atoms): 209 s on 16 vCPUs (Intel Xeon).", "relaxations with a learned potential, and not DFT (82 atoms): 23 s on one shared H100.", "checks of the proposed structures with the learned potential PET-MAD and D3(BJ) (82 atoms): 18 s on 8 vCPUs (AMD EPYC).", "search for an intact product with the learned potential PET-MAD and D3(BJ) (82 atoms): 349 s on 16 vCPUs (AMD EPYC).", "single points of a molecule or a capped cluster in HSE06-D3(BJ), ωB97M-V, r²SCAN+rVV10, in a triple-zeta basis, in PySCF, 4 runs (23 to 25 atoms): 218 to 293 s each on 16 vCPUs (AMD EPYC, Intel Xeon).", "single points of a molecule or a capped cluster in HSE06-D3(BJ), ωB97M-V, r²SCAN+rVV10, in a triple-zeta basis, in PySCF (2 atoms): 13 s on 8 vCPUs (AMD EPYC)."]}